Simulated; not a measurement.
{"formula": "BaTiTeO6", "space_group": "P312", "property": "electric field gradients and quadrupole couplings", "method": {"name": "r²SCAN", "program": "dft", "known_error": "In our tests on 74 crystals, 83 quadrupole couplings of various elements lay typically 10% from the measured ones, and within 25% four times in five, though small ones can be far off."}, "notes": ["The gradients are for atoms at rest. Vzz is the tensor's principal value of largest size. A coupling is the size of eQVzz/h, for the isotope's tabulated quadrupole moment Q (Stone, IAEA, INDC(NDS)-0833, 2021).", "Spin–orbit coupling is left out, which can move the gradients at and beside Te. In our tests it moved some heavy elements' by next to nothing, and Bi's in Bi₂Se₃ by over half.", "The remaining notes are on the crystal's structure and ground state.", "The gap in r²SCAN is typically 20 to 30% too narrow, by our tests."], "values": {"sites": {"Ba": {"Vzz_1e21_V_per_m2": -9.77, "asymmetry": 0.0, "isotope": "137Ba", "quadrupole_coupling_size_MHz": 55.7, "highest_NQR_line_MHz": 27.9}, "Ti": {"Vzz_1e21_V_per_m2": 1.14, "asymmetry": 0.0, "Vzz_axis": "along c", "isotope": "49Ti", "quadrupole_coupling_size_MHz": 6.83, "highest_NQR_line_MHz": 1.46}, "Te": {"Vzz_1e21_V_per_m2": 0.005, "asymmetry": 0.0}, "O": {"Vzz_1e21_V_per_m2": 9.07, "asymmetry": 0.13, "isotope": "17O", "quadrupole_coupling_size_MHz": 5.61, "highest_NQR_line_MHz": 1.68}}}, "structure": {"cell": {"a": 5.233, "c": 5.748}, "sites": [["Ba", "1a", 0, 0, 0], ["Ti", "1d", "1/3", "2/3", 0.5], ["Te", "1f", "2/3", "1/3", 0.5], ["O", "6l", 0.3937, 0.0057, 0.6904]], "relaxed_in": "r²SCAN", "starting_structure": "a calculated one, made by putting other elements into a structure from the Materials Project or the Crystallography Open Database and relaxing it with the learned potential PET-OMat"}, "ground_state": {"method": "r²SCAN", "program": "dft", "energy_above_hull_meV_per_atom": 0, "magnetic_order": "none"}, "run_times": {"this_property": ["r²SCAN single point with electric field gradients (9 atoms, 7×7×7 k-mesh): 13 s on 4 vCPUs (Intel Xeon)."]}}